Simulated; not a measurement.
{"title": "H* + Cl* → HCl(g), at the two atoms of one dimer (Si–H and Ge–Cl) on otherwise H-covered Si(001)-2×1", "sort": "recombinative desorption", "process": "epitaxy on Si from the vapour, or its doping, pretreatment or contamination", "equation": "H* + Cl* → HCl(g)", "surface": "H-covered Si(001)-2×1: rows of dimers, eight to a cell. Each dangling bond bears H, except at the reacting site. The site is the two atoms of one dimer (Si and Ge), of which the first bears H and the second Cl. In the equation, * marks a group on the surface.", "series": [{"series": "recombinative desorption, as the reaction changes (crystal: Si; face: (001)-2×1; cover of the other sites: H; site: the two atoms of one dimer; site's atoms: Si and Ge)", "what_changes": "the reaction", "here": "H* + Cl* → HCl(g), at the two atoms of one dimer (Si–H and Ge–Cl)"}, {"series": "recombinative desorption, as the cover of the other sites changes (reaction: H* + Cl* → HCl(g); crystal: Si; face: (001)-2×1; at the two atoms of one dimer (Si–H and Ge–Cl))", "what_changes": "the cover of the other sites", "here": "H"}, {"series": "recombinative desorption, as the site changes (reaction: H* + Cl* → HCl(g); crystal: Si; face: (001)-2×1; cover of the other sites: H; site's atoms: Si and Ge)", "what_changes": "the site", "here": "at the two atoms of one dimer (Si–H and Ge–Cl)"}], "method": {"slab": "The slab has 7 atomic layers, and was built at the bulk's r²SCAN+rVV10 lattice constants. Its lowest two layers are held, as is the underside's ending of H. The top's reconstruction and cover were chosen, and weren't tested against others. For this record DFT relaxed all but the 64 held atoms of the slab's 160 (GeSi₁₁₁H₄₇Cl), in a periodic cell of 15.37 by 15.37 Å at 90° (2.36 nm²) that is 25 Å high.", "dft": "Plane-wave PAW DFT in our DFT code, with a cutoff of 510 eV (around which the plane waves fade out), the single k-point (0.25, 0.25), Gaussian smearing of 0.02 eV and a dipole correction. Each gas is one molecule in a box, at the same cutoff. Structures were converged on r²SCAN+rVV10's own forces, to 0.03 eV/Å unless a doubt says otherwise, by our optimiser, in which a learned potential only chooses the next point. Each energy is then a single point with a search for lower electronic states, magnetic ones included. The values in HSE06-D3(BJ), rev-vdW-DF2 and RPBE are such single points on r²SCAN+rVV10's structures, and not those methods' own minima or saddles. RPBE has no dispersion term, so can put a state that dispersion binds, as it does a large adsorbed molecule, far too high.", "search": "Paths were searched with the potential PET-MAD (PET-MAD-S 1.6, learned from r²SCAN without spin), with D3(BJ) added. From 3 choices of reacting atoms it relaxed 189 poses with the bonds half made, tried to climb from 3 of them to saddles, and drove the bonds from 20 other starts, and found 22 paths, repeats included. 3 of the lowest paths were then tried in DFT. The record gives one that runs downhill from the gas if there is one, and otherwise the lowest, preferring those without side reactions. A lower path, or another reaction altogether, may exist.", "clusters": "A value “on a cluster” is the slab's in HSE06-D3(BJ), plus the named method's less HSE06-D3(BJ)'s on H13ClGeSi8, which is cut from each structure around the reacting atoms, with H on its 12 cut bonds. A gas is its own cluster. Those runs are our DFT code's, all-electron and scalar-relativistic, with the functionals in x2c-TZVPPall with added diffuse functions, and with no counterpoise correction. CCSD(T) is on restricted Hartree–Fock orbitals, with a frozen core and frozen natural orbitals, in x2c-TZVPPall, and MP2 adds the step to x2c-QZVPPall with diffuse functions, without extrapolating. Whatever the cluster leaves out, such as most of a molecule's binding by dispersion, stays the hybrid's. As a test of the cut, the change from r²SCAN+rVV10 to HSE06-D3(BJ) in the reaction energy differs by 0.01 eV between cluster and slab, or 0% of that value.", "zero_point_terms": "They are harmonic, from the vibrations of 8 atoms at and around the reacting bonds, with all the others held. Each is for r²SCAN+rVV10's own states, and needn't suit a method whose value is between others."}, "known_errors": ["This sort of step missed our check against measurements. Against 6 measured barriers to the desorption of H₂ from Si, Ge and diamond, and of HCl and HBr from Ge, with zero-point terms added and the lowest of our mechanisms for each, r²SCAN+rVV10 was off by 0.33 eV on average (15% of their mean size), and too high in 4. On the same structures the error was 0.34 eV (15%) in HSE06-D3(BJ), 0.43 eV (19%) in rev-vdW-DF2, 0.49 eV (21%) in RPBE. Of 8 differences over 0.3 eV between those cases, r²SCAN+rVV10 had the right sign in 8, and was off by 0.63 eV (39%) on average. Most of the references rest on desorption peaks with an assumed prefactor, and are uncertain by about 15%. The largest misses, on diamond, are each for one mechanism. ", "In 94 random steps of this kind, a second search with two to four times the tries found a path more than 0.1 eV lower, or one with no barrier, in 6, where barriers averaged 1.0 eV. Six slower ones hadn't ended, and neither search can find a mechanism that wasn't among its routes.", "On our structures, mostly of non-metals, VASP's single points repeated 133 of r²SCAN+rVV10's barriers to 0.008 eV on average (1% of their mean size), and 159 reaction energies to 0.012 eV (1%). A finer k-mesh moved such values by under 0.01 eV on average (under 1%), and by 0.17 eV at most.", "Energies are electronic ones, extrapolated to no smearing, with no zero-point, thermal or entropy terms and no spin–orbit coupling. They hold for this slab and coverage, and the slab's size wasn't varied for this case."], "reacting_bonds": {"site_and_mechanism": "the two groups join and leave", "bonds_to_form": ["H159–Cl160"], "bonds_to_break": ["Si11–H159"], "bonds_free_to_break_or_stay": ["Ge12–Cl160"]}, "outcome": "No saddle was found. The path rose to a shallow minimum 2.39 eV above its start. So as far as it was followed, the step needs only the rise to the products apart. The rest of the way to the gas wasn't calculated.", "values": [{"quantity": "rise with no saddle", "definition": "The energy of the products apart less that of the surface before the step. r²SCAN+rVV10 found no saddle on the way. The other methods didn't test for one.", "eV": {"r²SCAN+rVV10": 2.51, "CCSD(T) on a cluster": 2.46, "HSE06-D3(BJ)": 2.48, "rev-vdW-DF2": 2.23, "RPBE": 1.91, "ωB97M-V on a cluster": 2.55}, "agreement": "The slab's 3 methods with dispersion span 0.28 eV, or 11% of r²SCAN+rVV10's value.", "zero_point_term_to_add_eV": {"r²SCAN+rVV10": -0.07}}, {"quantity": "reaction energy", "definition": "The energy of the products apart less that of the surface before the step. It's negative where the step releases energy. The surface after is the lowest of 3 relaxed forms.", "eV": {"r²SCAN+rVV10": 2.51, "CCSD(T) on a cluster": 2.46, "HSE06-D3(BJ)": 2.48, "rev-vdW-DF2": 2.23, "RPBE": 1.91, "ωB97M-V on a cluster": 2.55}, "agreement": "The slab's 3 methods with dispersion agree on the sign, and span 0.28 eV, or 11% of r²SCAN+rVV10's value. RPBE, without dispersion, has the same sign as r²SCAN+rVV10.", "zero_point_term_to_add_eV": {"r²SCAN+rVV10": -0.07}}, {"quantity": "reaction energy before anything leaves", "definition": "The energy of the path's end less that of the surface before the step.", "eV": {"r²SCAN+rVV10": 2.39, "CCSD(T) on a cluster": 2.39, "HSE06-D3(BJ)": 2.3, "rev-vdW-DF2": 2.13, "RPBE": 1.94, "ωB97M-V on a cluster": 2.5}, "agreement": "The slab's 3 methods with dispersion agree on the sign, and span 0.26 eV, or 11% of r²SCAN+rVV10's value. RPBE, without dispersion, has the same sign as r²SCAN+rVV10.", "zero_point_term_to_add_eV": {"r²SCAN+rVV10": -0.05}}, {"quantity": "desorption energy of what leaves", "definition": "The energy of the products apart less that of the path's end. It includes the surface's relaxation afterwards, and no barrier to it was searched for.", "eV": {"r²SCAN+rVV10": 0.13, "CCSD(T) on a cluster": 0.06, "HSE06-D3(BJ)": 0.18, "rev-vdW-DF2": 0.1, "RPBE": -0.03, "ωB97M-V on a cluster": 0.05}, "agreement": "The slab's 3 methods with dispersion agree on the sign, and span 0.08 eV, or 62% of r²SCAN+rVV10's value.", "zero_point_term_to_add_eV": {"r²SCAN+rVV10": -0.02}}], "notes": ["HSE06-D3(BJ)'s values, and those on a cluster that build on them, are less sure, since the program warned of the surface after the step (dispersion reference change)."], "states": {"about": "All of these are r²SCAN+rVV10's, unless a key names another method. An atom's number is its place in the cell, and a bonded neighbour is any atom within about 1.3 times the sum of the covalent radii, which at a saddle can be a mere contact. Energies count from the surface before the step, with any arriving gas far away. Stiff vibrations are the harmonic ones above 1300 cm⁻¹, of the atoms around the reacting bonds alone. Bader's charges are left out where their basins were doubtful, and on a slab with covalent bonds between like atoms, where their signs can mislead. Löwdin's are on another scale, and are too positive by the electrons that their orbitals miss, as their mean shows. A slab's gap and edges are those of the whole thin slab at its k-points, surface states and underside included, so they aren't the material's own. Those points omit Γ, so they can overstate even the slab's gap, and serve only to compare states. Where a molecule has no bound empty level, its LUMO is a state of its box. The dipole is the whole cell's, and is positive where its positive end is on top.", "in_order": [{"state": "the surface before the step", "is": "a minimum", "energy_eV": 0.0, "lengths_Å": {"H159–Cl160": 3.81, "Si11–H159": 1.49, "Ge12–Cl160": 2.19}, "stiff_vibrations_per_cm": [2171], "bonded_neighbours_Å": {"Si11": "H159 1.49, Si27 2.35, Si23 2.35, Ge12 2.45", "Ge12": "Cl160 2.19, Si24 2.39, Si28 2.39, Si11 2.45", "H159": "Si11 1.49", "Cl160": "Ge12 2.19"}, "loewdin_charges_e": {"Si11": 0.17, "Ge12": 0.25, "H159": -0.04, "Cl160": -0.28, "mean of all atoms": 0.04}, "gap_eV": {"r²SCAN+rVV10": 1.98, "HSE06-D3(BJ)": 2.43}, "band_edges_from_the_vacuum_eV": {"r²SCAN+rVV10": {"highest_filled": -5.54, "lowest_empty": -3.57}, "HSE06-D3(BJ)": {"highest_filled": -5.8, "lowest_empty": -3.37}}, "dipole_e_Å": -0.02}, {"state": "the path's start", "is": "a minimum", "energy_eV": 0.0, "lengths_Å": {"H159–Cl160": 3.81, "Si11–H159": 1.49, "Ge12–Cl160": 2.19}}, {"state": "the path's end", "is": "a minimum", "energy_eV": 2.39, "lengths_Å": {"H159–Cl160": 1.33, "Si11–H159": 2.24, "Ge12–Cl160": 4.91}, "stiff_vibrations_per_cm": [2187], "bonded_neighbours_Å": {"Si11": "Ge12 2.37, Si23 2.38, Si27 2.38", "Ge12": "Si11 2.37, Si24 2.37, Si28 2.37", "H159": "Cl160 1.33", "Cl160": "H159 1.33"}, "loewdin_charges_e": {"Si11": -0.11, "Ge12": 0.17, "H159": 0.2, "Cl160": -0.26, "mean of all atoms": 0.04}, "gap_eV": {"r²SCAN+rVV10": 1.14, "HSE06-D3(BJ)": 1.55}, "dipole_e_Å": -0.32}, {"state": "the surface after the step", "is": "a minimum", "bonded_neighbours_Å": {"Si11": "Si23 2.33, Si27 2.33, Ge12 2.40", "Ge12": "Si11 2.40, Si28 2.46, Si24 2.46"}, "loewdin_charges_e": {"Si11": 0.27, "Ge12": -0.19, "mean of all atoms": 0.04}, "gap_eV": {"r²SCAN+rVV10": 1.23, "HSE06-D3(BJ)": 1.64}, "band_edges_from_the_vacuum_eV": {"r²SCAN+rVV10": {"highest_filled": -5.28, "lowest_empty": -4.05}, "HSE06-D3(BJ)": {"highest_filled": -5.47, "lowest_empty": -3.83}}, "dipole_e_Å": 0.15}, {"state": "the leaving gas", "is": "a molecule of HCl", "lengths_Å": {"H159–Cl160": 1.28}, "stiff_vibrations_per_cm": [2972], "bonded_neighbours_Å": {"H159": "Cl160 1.28", "Cl160": "H159 1.28"}, "loewdin_charges_e": {"H159": 0.28, "Cl160": -0.19, "mean of all atoms": 0.05}, "homo_lumo_gap_eV": {"r²SCAN+rVV10": 7.77, "HSE06-D3(BJ)": 8.28}}]}, "structures": {"about": "Positions in Å of the reacting groups and the atoms that hold them, with the vacuum along +z. The slab is periodic in its plane, so two bonded atoms may be printed a cell apart. The minima and saddles are r²SCAN+rVV10's.", "the path's start": "Si11 8.34 7.69 15.00; Ge12 10.80 7.69 14.95; Si23 7.79 5.76 13.77; Si24 11.44 5.72 13.75; Si27 7.79 9.62 13.77; Si28 11.44 9.66 13.75; H159 7.85 7.69 16.40; Cl160 11.62 7.69 16.99", "the path's end": "Si11 8.20 7.69 15.19; Ge12 10.50 7.69 14.61; Si23 7.79 5.80 13.80; Si24 11.44 5.69 13.75; Si27 7.79 9.57 13.80; Si28 11.44 9.69 13.75; H159 7.94 7.64 17.42; Cl160 7.84 7.60 18.74"}, "run_times": ["relaxations with the learned potential PET-MAD and D3(BJ) (160 atoms): 25 s on 8 vCPUs (Intel Xeon).", "search for the step's paths with the learned potential PET-MAD and D3(BJ) (160 atoms): 1,859 s on 16 vCPUs (Intel Xeon).", "r²SCAN+rVV10 relaxation in our DFT code, with the learned potential PET-MAD choosing the steps, 4 runs (158 to 160 atoms): 48 to 90 s each on 16 vCPUs (AMD EPYC, Intel Xeon).", "r²SCAN+rVV10 single point in our DFT code, with a search for lower electronic states, 7 runs (158 to 160 atoms): 88 to 264 s each on 16 vCPUs (AMD EPYC).", "r²SCAN+rVV10 search for saddles and their ends in our DFT code, with the learned potential PET-MAD choosing the steps (160 atoms): 4,743 s on 16 vCPUs (Intel Xeon).", "r²SCAN+rVV10 relaxation of a molecule in our DFT code, with the learned potential PET-MAD choosing the steps (2 atoms): 24 s on 8 vCPUs (AMD EPYC).", "r²SCAN+rVV10 single point of a molecule in our DFT code, with a search for lower electronic states (2 atoms): 17 s on 8 vCPUs (AMD EPYC).", "rev-vdW-DF2 single point of a molecule in our DFT code, with a search for lower electronic states (2 atoms): 17 s on 8 vCPUs (AMD EPYC).", "RPBE single point of a molecule in our DFT code, with a search for lower electronic states (2 atoms): 9 s on 8 vCPUs (AMD EPYC).", "HSE06-D3(BJ) single point of a molecule in our DFT code, with a search for lower electronic states (2 atoms): 17 s on 8 vCPUs (AMD EPYC).", "rev-vdW-DF2 single point in our DFT code, with a search for lower electronic states (160 atoms): 110 s on 16 vCPUs (Intel Xeon).", "RPBE single point in our DFT code, with a search for lower electronic states (160 atoms): 68 s on 16 vCPUs (AMD EPYC).", "HSE06-D3(BJ) single point in our DFT code, with a search for lower electronic states (160 atoms): 24 s on one H200.", "rev-vdW-DF2 single points on 2 structures in our DFT code, with a search for lower electronic states (160 atoms): 180 s on 16 vCPUs (Intel Xeon).", "RPBE single points on 2 structures in our DFT code, with a search for lower electronic states (160 atoms): 115 s on 16 vCPUs (AMD EPYC).", "HSE06-D3(BJ) single points on 2 structures in our DFT code, with a search for lower electronic states (160 atoms): 44 s on one H200.", "r²SCAN+rVV10 force constants by finite differences in our DFT code, 3 runs (158 to 160 atoms): 402 to 770 s each on 16 vCPUs (AMD EPYC).", "r²SCAN+rVV10 force constants by finite differences in our DFT code (2 atoms): 33 s on 8 vCPUs (AMD EPYC).", "single points of a molecule or a capped cluster in HSE06-D3(BJ), ωB97M-V, r²SCAN+rVV10, in a triple-zeta basis, in our DFT code, 4 runs (2 to 23 atoms): 5 to 50 s each on 8 vCPUs (AMD EPYC).", "CCSD(T) of a molecule or a capped cluster in a triple-zeta basis, with MP2 in a quadruple-zeta one, in our DFT code, 3 runs (21 to 23 atoms): 90 to 218 s each on 32 vCPUs (AMD EPYC).", "CCSD(T) of a molecule or a capped cluster in a triple-zeta basis, with MP2 in a quadruple-zeta one, in our DFT code (2 atoms): 5 s on 8 vCPUs (AMD EPYC)."]}